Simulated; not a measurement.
{"formula": "CaScMg6", "space_group": "P4/mmm", "property": "electric field gradients and quadrupole couplings", "method": {"name": "r²SCAN", "program": "dft", "known_error": "In our tests on 74 crystals, none a known magnet or with a U, 83 quadrupole couplings lay typically 10% from the measured ones, but small ones can be far off, and in four salts with nearly degenerate d orbitals Fe's Mössbauer splittings were mostly 1.6 to 3 times too large."}, "notes": ["The gradients are for atoms at rest. Vzz is the tensor's principal value of largest size. A coupling is the size of eQVzz/h, for the isotope's tabulated quadrupole moment Q (Stone, IAEA, INDC(NDS)-0833, 2021). A site's number counts its element's sites in the structure's order.", "The gradients are those of the magnetic state, whose order, uneven filling of the orbitals or slight distortion can give a site a gradient or an asymmetry that the structure's symmetry forbids. Where it makes a site's atoms differ, the largest is given. An NQR line leaves out the hyperfine field of that order, which would split it."], "caution": "Some of these results are doubtful; see the notes after them.", "values": {"sites": {"Ca": {"Vzz_1e21_V_per_m2": 0.51, "asymmetry": 0.0, "isotope": "43Ca", "quadrupole_coupling_size_MHz": 0.501, "highest_NQR_line_MHz": 0.107}, "Sc": {"Vzz_1e21_V_per_m2": -0.45, "asymmetry": 0.0, "Vzz_axis": "along c", "isotope": "45Sc", "quadrupole_coupling_size_MHz": 2.37, "highest_NQR_line_MHz": 0.509}, "Mg1": {"Vzz_1e21_V_per_m2": 0.16, "asymmetry": 0.0, "isotope": "25Mg", "quadrupole_coupling_size_MHz": 0.753, "highest_NQR_line_MHz": 0.226}, "Mg2": {"Vzz_1e21_V_per_m2": 0.96, "asymmetry": 0.0, "isotope": "25Mg", "quadrupole_coupling_size_MHz": 4.61, "highest_NQR_line_MHz": 1.38}, "Mg3": {"Vzz_1e21_V_per_m2": 0.54, "asymmetry": 0.24, "isotope": "25Mg", "quadrupole_coupling_size_MHz": 2.61, "highest_NQR_line_MHz": 0.773}}}, "structure": {"cell": {"a": 4.621, "c": 9.314}, "sites": [["Ca", "1a", 0, 0, 0], ["Sc", "1b", 0, 0, 0.5], ["Mg", "1c", 0.5, 0.5, 0], ["Mg", "1d", 0.5, 0.5, 0.5], ["Mg", "4i", 0, 0.5, 0.2629]], "relaxed_in": "r²SCAN", "starting_structure": "a calculated one from the Alexandria database"}, "ground_state": {"method": "r²SCAN", "program": "dft", "energy_above_hull_meV_per_atom": 51, "magnetic_order": "antiferromagnetic", "kind_of_order_is_decided_in_this_method": false}, "notes_on_the_results": {"notes": ["At Sc, a coarser mesh of k-points changes the gradient by 9%.", "At Ca, Mg1, Mg2 and Mg3, a coarser mesh of k-points may change the gradient by up to a quarter, or by 0.04 × 10²¹ V/m² where it is small.", "The remaining notes are on the crystal's structure and ground state.", "The magnetic order is undecided, since the lowest states are too close to rank with confidence. Only some starts reach its moments, and DFT often gives such a metal moments that the real one lacks, so this one's may not be real."]}, "run_times": {"this_property": ["r²SCAN single point with electric field gradients, 2 runs (16 atoms, spin-polarised): 28 s (243 k-points) and 39 s (512 k-points) on 16 vCPUs (AMD EPYC)."]}}